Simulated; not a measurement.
{"formula": "FrCoF6", "space_group": "P-1", "property": "effective masses", "method": {"name": "r²SCAN+U without spin–orbit coupling or phonons, as the bare bands' conductivity masses, averaged over each edge's carriers at 300 K", "program": "The DFT code and BoltzTraP2 26.3.1"}, "notes": ["A carrier's mass is the harmonic mean over directions.", "The distance to the next band is the least at one k-point, among the states within 0.1 eV of the edge.", "Spin–orbit coupling on its heavy atoms can change the masses markedly.", "The moments are held in their order, which a real crystal may have lost at 300 K. Another order, even of nearly the same energy, can halve or double a heavy mass.", "Values are capped at 50 mₑ. A heavier mass is only rough, and the interpolation's noise can make it far too light.", "These masses can depend strongly on the U, and with the same U two codes differed by a quarter in one of our tests. Real carriers in such a crystal may hop as small polarons, which are left out.", "The remaining notes are on the crystal's structure and ground state.", "Nearly all the compounds of Fr from which the hull is built are copies of like elements' compounds, so a missing competing phase is likelier than usual.", "In our tests on five chlorides and bromides, the gap in r²SCAN with a U was up to 1.5 eV too narrow. We have tested no fluoride, whose gap may be several eV too narrow.", "r²SCAN+U can choose the wrong magnetic order, or give one to a crystal that really has none.", "With a U, an order of the d orbitals can distort a crystal far more than it really does."], "caution": "Some of these results are doubtful; see the notes after them.", "values": {"electron_mass_mₑ": 32, "electron_masses_by_direction_mₑ": {"at 10° from [111]": 14, "at 9° from [1−11]": "over 50", "at 8° from [10−1]": "over 50"}, "electron_density_of_states_mass_mₑ": 17, "effective_density_of_conduction_states_at_300_K_per_cm3": 1.8e+21, "distance_to_the_next_conduction_band_of_its_spin_eV": 0.07, "hole_mass_mₑ": 5.5, "hole_masses_by_direction_mₑ": {"at 12° from [111]": 2.9, "at 15° from [01−1]": 7.0, "at 18° from [1−10]": 19}, "hole_density_of_states_mass_mₑ": 5.6, "effective_density_of_valence_states_at_300_K_per_cm3": 3.3e+20, "distance_to_the_next_valence_band_of_its_spin_eV": 0.2}, "structure": {"cell": {"a": 5.024, "b": 5.115, "c": 5.428, "alpha": 92.53, "beta": 94.62, "gamma": 100.78}, "sites": [["Fr", "1a", 0, 0, 0], ["Co", "1h", 0.5, 0.5, 0.5], ["F", "2i", 0.1821, 0.305, 0.5356], ["F", "2i", 0.3667, 0.6085, 0.22], ["F", "2i", 0.41, 0.7654, 0.6652]], "relaxed_in": "r²SCAN+U (U = 2.3 eV on Co)", "starting_structure": "a guess, made by putting other elements into another crystal's structure, with its cell estimated from like compounds, by learned potentials and a fit to DFT's volumes"}, "ground_state": {"method": "r²SCAN+U", "program": "dft", "energy_above_hull_meV_per_atom": 0, "magnetic_order": "antiferromagnetic", "kind_of_order_is_decided_in_this_method": false}, "notes_on_the_results": {"notes": ["Electrons: 14.2 mₑ at 10° from [111], 52 at 9° from [1−11] and 210 at 8° from [10−1], with a harmonic mean of 31.9. Their density-of-states mass, with all bands and valleys, is 17.5 mₑ. At the edge's own wavevector, the next band of its spin lies 0.13 eV higher. Among the states within 0.1 eV of the edge, that vertical distance falls to about 0.07 eV.", "The gap of these bands, 1.29 eV, is well under HSE06's, 2.86, but HSE06 can overstate the gaps of such compounds, so either may be the nearer.", "The magnetic cell is twice as large as the crystal's primitive cell. That folds the bands, so the next band can be the same one, brought from another wavevector.", "The remaining notes are on the crystal's structure and ground state.", "The crystal's relaxation began in space group R-3m with 8 atoms in the primitive cell, and didn't keep that symmetry.", "The magnetic order is undecided, since the lowest states are too close to rank with confidence."], "on_the_method": {"known_error": "We have no test on magnets or on bands as narrow as its electrons' and holes', whose masses depend strongly on the functional and the U, and whose real carriers often hop as small polarons."}}, "run_times": {"this_property": ["r²SCAN+U single point with band energies, 4 runs (16 atoms, 160 k-points, spin-polarised): from 1.8 min (bands at 98 k-points) to 2.2 min (bands at 294 k-points) on 16 vCPUs (AMD EPYC), summing to 7.8 min.", "BoltzTraP2, band interpolation and Boltzmann transport (16 atoms, 14 bands, 352 irreducible k-points): 5 s on 4 vCPUs (AMD EPYC).", "Together these used 2.1 vCPU-hours."]}}